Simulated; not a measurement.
{"formula": "Al", "space_group": "Fm-3m", "property": "a first look at the mean thermal expansion and, from orthorhombic up, each axis's", "method": {"name": "quasi-harmonic phonons in a learned potential, starting from the crystal as relaxed in r²SCAN", "program": "the learned potential PET-OMat", "settings": {"potential": "PET-OMat"}, "run_in": "PET-OMat", "by_quantity": ["bulk modulus: PET-OMat, Reuss's bound at 300 K, on a structure that the potential relaxed and DFT didn't", "Grüneisen parameter, linear thermal expansion: PET-OMat, quasi-harmonic to first order, on a structure that the potential relaxed and DFT didn't, at 300 K", "heat capacity: PET-OMat, quasi-harmonic to first order, at constant pressure, on a structure that the potential relaxed and DFT didn't, at 300 K"], "in_general": "The potential, not DFT, relaxes the crystal, whose phonons are calculated with it pulled and pushed. Grüneisen's relation gives the expansion, at the volume of 0 K. A potential's phonons can change erratically with strain. Which axis expands most is often wrong. The potential gives the forces and stresses. Our own scripts relax the crystal and take its compliance and force constants by finite differences, phonopy interpolates those, and the scripts sum over the modes.", "caveats": ["This first-order formula was chosen here over the full quasi-harmonic one because it matched measured expansions better, and this crystal may have been among those compared."]}, "notes": ["Thermal expansion, quasi-harmonic to first order, in the learned potential PET-OMat, which learned PBE. The potential itself relaxed the crystal, to 16.42 Å³ per atom, and every value here is for that structure, which DFT didn't relax. The phonons are on a dense mesh, with the crystal pulled and pushed a little. It leaves out electrons, spins, defects, melting and other changes of phase, and any anharmonicity beyond the modes' shift with strain."], "structure": {"cell": {"a": 3.993}, "sites": [["Al", "4a", 0, 0, 0]], "relaxed_in": "r²SCAN", "starting_structure": "a measured one from the Crystallography Open Database"}, "values": {"mean_linear_thermal_expansion_at_300_K_by_a_learned_potential_in_10⁻⁶/K": 21.1, "mean_linear_thermal_expansion_from_300_to_1000_K_by_a_learned_potential_in_10⁻⁶/K": null, "mean_Grüneisen_parameter_at_300_K_by_a_learned_potential": 1.94, "thermal_pressure_coefficient_at_300_K_by_a_learned_potential_in_MPa/K": 4.48, "Reuss_bulk_modulus_at_300_K_by_a_learned_potential_in_GPa": "65.1 (and 75.3 at 0 K without vibrations)", "heat_capacity_at_constant_pressure_at_300_K_by_a_learned_potential_in_J/(K·mol_of_atoms)": 23.8, "thermal_expansion_along_a_at_300_K_by_a_learned_potential_in_10⁻⁶/K": 21.1, "thermal_expansion_along_b_at_300_K_by_a_learned_potential_in_10⁻⁶/K": 21.1, "thermal_expansion_along_c_at_300_K_by_a_learned_potential_in_10⁻⁶/K": 21.1}, "notes_on_the_results": {"notes": ["At 300 K the mean linear coefficient is 21.1 × 10⁻⁶/K. The mean coefficient is 12.3 at 100 K, 19.1 at 200 K, 21.8 at 400 K, 22.2 at 500 K and 22.5 at 700 K. By 1000 K its mean length has changed by over 1.7%, beyond which this first-order theory isn't trusted. At face value, and if the crystal stays solid, it gives an average of 22.3 from 300 to 1000 K, which isn't counted as a result. The modes and the stiffness are kept as at 0 K, so a real crystal's coefficient usually rises further when hot.", "At 300 K the coefficient is the mean Grüneisen parameter, 1.94, times the heat capacity, 2.30 J/(K cm³), over three times the bulk modulus, 70.9 GPa by Reuss's bound, all at the volume that zero-point motion gives at 0 K. The first two multiply to the thermal pressure coefficient, by which the pressure rises at fixed volume: 4.48 MPa/K.", "The lowest third of the modes, at 130 cm⁻¹ on average, have a Grüneisen parameter of 1.96, and add 7.4 × 10⁻⁶/K to the mean coefficient. For the middle third (194 cm⁻¹) those are 1.97 and 7.2, and for the highest (274 cm⁻¹) 1.90 and 6.4.", "Zero-point motion changes the static crystal's volume by +0.96%, and warming to 300 K by a further +1.25%. That takes the bulk modulus from the static crystal's 75.3 GPa to 65.1. The heat capacity at 300 K is 23.0 J/(K·mol of atoms) at constant volume, and 23.8 at constant pressure."]}, "run_times": {"this_calculation": ["The learned potential PET-OMat, relaxation (1 atom): 10 s on 4 vCPUs (AMD EPYC).", "The learned potential PET-OMat, relaxation, and quasi-harmonic phonons in supercells (1-atom unit cell): 23 s on 4 vCPUs (AMD EPYC).", "Together these used 2.2 vCPU-minutes."]}}